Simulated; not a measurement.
{"series": "recombinative desorption, as the reaction changes (crystal: Si₀.₇₅Ge₀.₂₅; face: (001)-2×1; cover of the other sites: none; site: the two atoms of one dimer; site's atoms: Ge and Ge; strain: that of growth on Si)", "what_changes": "the reaction", "about": "These values are gathered from the members' own records, and the series may have further members that aren't given here. A pair of members is compared in the methods that have both. The methods disagree on it if two put it in opposite orders, each by more than any stated margin, and it's otherwise too close to tell if one is within that margin. Signs are counted likewise. A percentage is null where the mean size is within the margin. Agreement between methods doesn't show that they're right.", "quantities": [{"quantity": "the barrier from the lowest earlier minimum on the surface to the saddle, in eV", "methods_and_checks": ["Plane-wave PAW DFT on slabs in the DFT code, with no zero-point terms. A learned potential proposed the structures, r²SCAN+rVV10 converged them, and any other method is a single point on those. This sort of step missed our check against measurements. Against 6 measured barriers to the desorption of H₂ from Si, Ge and diamond, and of HCl and HBr from Ge, with zero-point terms added and the lowest of our mechanisms for each, r²SCAN+rVV10 was off by 0.33 eV on average (15% of their mean size), and too high in 4. On the same structures the error was 0.34 eV (15%) in HSE06-D3(BJ), 0.43 eV (19%) in rev-vdW-DF2, 0.49 eV (21%) in RPBE. Of 8 differences over 0.3 eV between those cases, r²SCAN+rVV10 had the right sign in 8, and was off by 0.63 eV (39%) on average. Most of the references rest on desorption peaks with an assumed prefactor, and are uncertain by about 15%. The largest misses, on diamond, are each for one mechanism. RPBE has no dispersion term, so can put a state that dispersion binds, as it does a large adsorbed molecule, far too high. The methods' agreement is therefore also counted without it."], "members": [{"member": "Cl* + H* → HCl(g), at the two atoms of one dimer (Ge–Cl and Ge–H)", "r²SCAN+rVV10": 1.65, "HSE06-D3(BJ)": 1.66, "rev-vdW-DF2": 1.42, "RPBE": 1.45}, {"member": "H* + H* → H₂(g), at the two atoms of one dimer (Ge–H and Ge–H)", "note": "Its own record lists a doubt.", "r²SCAN+rVV10": 2.0, "HSE06-D3(BJ)": 2.01, "rev-vdW-DF2": 1.76, "RPBE": 1.78}], "agreement": {"margin": 0.03, "all methods but RPBE": {"on_each_member's_sign": {"agree": 2, "disagree": 0}, "on_each_pair's_order": {"agree": 1, "disagree": 0}}, "all methods": {"on_each_member's_sign": {"agree": 2, "disagree": 0}, "on_each_pair's_order": {"agree": 1, "disagree": 0}}, "HSE06-D3(BJ) against r²SCAN+rVV10": {"on_each_member's_sign": {"agree": 2, "disagree": 0}, "on_each_pair's_order": {"agree": 1, "disagree": 0}, "mean_difference": 0.01, "mean_absolute_difference_as_percent_of_the_mean_size": 0.5, "mean_absolute_difference_in_changes_between_members_as_percent_of_their_mean_size": 0.0}, "rev-vdW-DF2 against r²SCAN+rVV10": {"on_each_member's_sign": {"agree": 2, "disagree": 0}, "on_each_pair's_order": {"agree": 1, "disagree": 0}, "mean_difference": -0.235, "mean_absolute_difference_as_percent_of_the_mean_size": 12.9, "mean_absolute_difference_in_changes_between_members_as_percent_of_their_mean_size": 2.9}, "RPBE against r²SCAN+rVV10": {"on_each_member's_sign": {"agree": 2, "disagree": 0}, "on_each_pair's_order": {"agree": 1, "disagree": 0}, "mean_difference": -0.21, "mean_absolute_difference_as_percent_of_the_mean_size": 11.5, "mean_absolute_difference_in_changes_between_members_as_percent_of_their_mean_size": 5.7}}}, {"quantity": "the largest rise on the whole way from the reactants to the products, any desorption included, in eV", "methods_and_checks": ["Plane-wave PAW DFT on slabs in the DFT code, with no zero-point terms. A learned potential proposed the structures, r²SCAN+rVV10 converged them, and any other method is a single point on those. This sort of step missed our check against measurements. Against 6 measured barriers to the desorption of H₂ from Si, Ge and diamond, and of HCl and HBr from Ge, with zero-point terms added and the lowest of our mechanisms for each, r²SCAN+rVV10 was off by 0.33 eV on average (15% of their mean size), and too high in 4. On the same structures the error was 0.34 eV (15%) in HSE06-D3(BJ), 0.43 eV (19%) in rev-vdW-DF2, 0.49 eV (21%) in RPBE. Of 8 differences over 0.3 eV between those cases, r²SCAN+rVV10 had the right sign in 8, and was off by 0.63 eV (39%) on average. Most of the references rest on desorption peaks with an assumed prefactor, and are uncertain by about 15%. The largest misses, on diamond, are each for one mechanism. RPBE has no dispersion term, so can put a state that dispersion binds, as it does a large adsorbed molecule, far too high. The methods' agreement is therefore also counted without it."], "members": [{"member": "Cl* + H* → HCl(g), at the two atoms of one dimer (Ge–Cl and Ge–H)", "r²SCAN+rVV10": 1.94, "HSE06-D3(BJ)": 1.89, "rev-vdW-DF2": 1.61, "RPBE": 1.45}, {"member": "H* + H* → H₂(g), at the two atoms of one dimer (Ge–H and Ge–H)", "note": "Its own record lists a doubt.", "r²SCAN+rVV10": 2.0, "HSE06-D3(BJ)": 2.01, "rev-vdW-DF2": 1.76, "RPBE": 1.78}], "agreement": {"margin": 0.03, "all methods but RPBE": {"on_each_member's_sign": {"agree": 2, "disagree": 0}, "on_each_pair's_order": {"agree": 1, "disagree": 0}}, "all methods": {"on_each_member's_sign": {"agree": 2, "disagree": 0}, "on_each_pair's_order": {"agree": 1, "disagree": 0}}, "HSE06-D3(BJ) against r²SCAN+rVV10": {"on_each_member's_sign": {"agree": 2, "disagree": 0}, "on_each_pair's_order": {"agree": 1, "disagree": 0}, "mean_difference": -0.02, "mean_absolute_difference_as_percent_of_the_mean_size": 1.5, "mean_absolute_difference_in_changes_between_members_as_percent_of_their_mean_size": 100.0}, "rev-vdW-DF2 against r²SCAN+rVV10": {"on_each_member's_sign": {"agree": 2, "disagree": 0}, "on_each_pair's_order": {"agree": 1, "disagree": 0}, "mean_difference": -0.285, "mean_absolute_difference_as_percent_of_the_mean_size": 14.5, "mean_absolute_difference_in_changes_between_members_as_percent_of_their_mean_size": 150.0}, "RPBE against r²SCAN+rVV10": {"on_each_member's_sign": {"agree": 2, "disagree": 0}, "on_each_pair's_order": {"agree": 1, "disagree": 0}, "mean_difference": -0.355, "mean_absolute_difference_as_percent_of_the_mean_size": 18.0, "mean_absolute_difference_in_changes_between_members_as_percent_of_their_mean_size": 450.0}}}, {"quantity": "the reaction energy, in eV", "methods_and_checks": ["Plane-wave PAW DFT on slabs in the DFT code, with no zero-point terms. A learned potential proposed the structures, r²SCAN+rVV10 converged them, and any other method is a single point on those. This sort of step missed our check against measurements. Against 6 measured barriers to the desorption of H₂ from Si, Ge and diamond, and of HCl and HBr from Ge, with zero-point terms added and the lowest of our mechanisms for each, r²SCAN+rVV10 was off by 0.33 eV on average (15% of their mean size), and too high in 4. On the same structures the error was 0.34 eV (15%) in HSE06-D3(BJ), 0.43 eV (19%) in rev-vdW-DF2, 0.49 eV (21%) in RPBE. Of 8 differences over 0.3 eV between those cases, r²SCAN+rVV10 had the right sign in 8, and was off by 0.63 eV (39%) on average. Most of the references rest on desorption peaks with an assumed prefactor, and are uncertain by about 15%. The largest misses, on diamond, are each for one mechanism. RPBE has no dispersion term, so can put a state that dispersion binds, as it does a large adsorbed molecule, far too high. The methods' agreement is therefore also counted without it."], "members": [{"member": "Cl* + H* → HCl(g), at the two atoms of one dimer (Ge–Cl and Ge–H)", "r²SCAN+rVV10": 1.94, "HSE06-D3(BJ)": 1.89, "rev-vdW-DF2": 1.61, "RPBE": 1.28}, {"member": "H* + H* → H₂(g), at the two atoms of one dimer (Ge–H and Ge–H)", "note": "Its own record lists a doubt.", "r²SCAN+rVV10": 1.27, "HSE06-D3(BJ)": 1.25, "rev-vdW-DF2": 0.9, "RPBE": 0.75}], "agreement": {"margin": 0.03, "all methods but RPBE": {"on_each_member's_sign": {"agree": 2, "disagree": 0}, "on_each_pair's_order": {"agree": 1, "disagree": 0}}, "all methods": {"on_each_member's_sign": {"agree": 2, "disagree": 0}, "on_each_pair's_order": {"agree": 1, "disagree": 0}}, "HSE06-D3(BJ) against r²SCAN+rVV10": {"on_each_member's_sign": {"agree": 2, "disagree": 0}, "on_each_pair's_order": {"agree": 1, "disagree": 0}, "mean_difference": -0.035, "mean_absolute_difference_as_percent_of_the_mean_size": 2.2, "mean_absolute_difference_in_changes_between_members_as_percent_of_their_mean_size": 4.5}, "rev-vdW-DF2 against r²SCAN+rVV10": {"on_each_member's_sign": {"agree": 2, "disagree": 0}, "on_each_pair's_order": {"agree": 1, "disagree": 0}, "mean_difference": -0.35, "mean_absolute_difference_as_percent_of_the_mean_size": 21.8, "mean_absolute_difference_in_changes_between_members_as_percent_of_their_mean_size": 6.0}, "RPBE against r²SCAN+rVV10": {"on_each_member's_sign": {"agree": 2, "disagree": 0}, "on_each_pair's_order": {"agree": 1, "disagree": 0}, "mean_difference": -0.59, "mean_absolute_difference_as_percent_of_the_mean_size": 36.8, "mean_absolute_difference_in_changes_between_members_as_percent_of_their_mean_size": 20.9}}}]}